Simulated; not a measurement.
{"formula": "Ca2MnNpO6", "space_group": "R-3", "property": "relaxed structure and formation energy", "method": {"name": "r²SCAN+U (U = 1.7 eV on Mn and 1 eV on Np)", "program": "dft", "known_error": "On 18 oxides and halides of Np and Pu in our tests, each left out of the fit of its elements' energies, it missed measured formation enthalpies by 0.04 eV per atom on average, but, partly against estimated enthalpies, it put some halides 0.05 to 0.27 too low."}, "notes": ["A learned potential took the relaxation's first steps, and DFT finished it. No distortion of lower symmetry was looked for, except any that an order of spins or orbitals brings, so the crystal may be unstable against one.", "The values with spin–orbit coupling rest on a further run, with no atom moved and the spins started along c. All the others leave it out.", "The hull is built from a list of measured and predicted phases of these elements, in the same method. Most of those were relaxed by a learned potential and then loosely by DFT, which in a few left the potential's cell as it was.", "The energies of the metals with a U, and of O₂, F₂ and Cl₂, each have a shift that is fitted to measured formation enthalpies.", "Through its 9 O, Ca shares faces with 1 Mn and 1 Np, edges with 6 Ca, 3 Mn and 3 Np, and corners with 6 Ca. Through its 6 O, Mn shares faces with 2 Ca, edges with 6 Ca, and corners with 6 Np. Through its 6 O, Np shares faces with 2 Ca, edges with 6 Ca, and corners with 6 Mn.", "The formation energy is relative to fcc Ca, Mn's fitted energy, Np's fitted energy and O₂'s fitted energy.", "Our list of phases has no other structure of this formula, so none was compared.", "The moments on neptunium are the spins alone, without the orbital moment, which opposes the spin and is usually as large or larger. The real moments on neptunium, and their order, may be quite different, or they may vanish.", "Neptunium has no stable isotope, so this crystal is radioactive.", "The formation energy isn't corrected for spin–orbit coupling.", "In our tests on oxides, the gap in r²SCAN with a U missed measured ones by 0.5 eV on average, and was about as often too wide as too narrow.", "r²SCAN+U can choose the wrong magnetic order, or give one to a crystal that really has none."], "caution": "Some of these results are doubtful; see the notes after them.", "values": {"formation_energy_eV_per_atom": -2.993, "energy_above_hull_meV_per_atom": 82, "band_gap_eV": 1.18, "gap_is_direct": false, "least_direct_gap_eV": 1.34, "density_g_per_cm3": 5.87, "volume_Å3_per_atom": 13.25, "magnetic_order": "ferromagnetic", "kind_of_order_is_decided_in_this_method": true, "net_moment_μB_per_formula_unit": 6.0, "band_gap_with_spin_orbit_eV": 1.17, "dimensions_of_bonding": 3, "is_polar": false, "nearest_neighbours_Å": {"Np–O": 2.08, "Mn–O": 2.12, "Ca–O": 2.32}, "neighbours": {"Ca": "9 O (3 at 2.32, 3 at 2.62 and 3 at 3.21 Å) and 1 Mn at 3.20 Å [3 more O at 3.43 Å]", "Mn": "6 O at 2.12 Å [MnO₆ octahedron]", "Np": "6 O at 2.08 Å [NpO₆ octahedron, angles 85 to 95°]", "O": "1 Np at 2.08 Å, 1 Mn at 2.12 Å and 3 Ca (1 at 2.32, 1 at 2.62 and 1 at 3.21 Å)"}, "shortest_distances_of_other_pairs_Å": {"Ca–Np": 3.42, "Ca–Ca": 3.74}, "lowest_mixture_of_other_formulas": [{"formula": "Ca3NpO6", "space_group": "R-3", "share_of_atoms": 0.5, "formation_energy_eV_per_atom": -3.321, "structure_is_by_analogy": true}, {"formula": "CaMn2O4", "space_group": "Pbcm", "share_of_atoms": 0.35, "formation_energy_eV_per_atom": -2.469}, {"formula": "NpO2", "space_group": "Fm-3m", "share_of_atoms": 0.15, "formation_energy_eV_per_atom": -3.662, "structure_is_from": "the Materials Project"}], "energy_above_that_mixture_meV_per_atom": 82}, "structure": {"cell": {"a": 5.735, "c": 13.953}, "sites": [["Ca", "6c", 0, 0, 0.2293], ["Mn", "3a", 0, 0, 0], ["Np", "3b", 0, 0, 0.5], ["O", "18f", 0.0039, 0.4045, 0.7546]], "relaxed_in": "r²SCAN+U (U = 1.7 eV on Mn and 1 eV on Np)", "before_relaxation": {"source": "a calculated one from the Alexandria database", "space_group": "R-3", "cell": {"a": 5.78, "c": 14.264}, "sites": [["Ca", "6c", 0, 0, 0.2258], ["Mn", "3a", 0, 0, 0], ["Np", "3b", 0, 0, 0.5], ["O", "18f", 0.0014, 0.4014, 0.7562]]}}, "notes_on_the_results": {"notes": ["Occupations of the d and f shells' natural orbitals, out of 1 for each spin, with U = 1.7 eV on Mn and 1 eV on Np: Mn, majority 0.99 × 3, 0.93 × 2 and minority 0.12 × 2, 0.04 × 3; Np, majority 1.00, 0.44, 0.43 × 2, 0.15, 0.13 × 2 and minority 0.23, 0.21 × 2, 0.11, 0.10 × 2, 0.00. These 5f orbitals are found without spin–orbit coupling, which would mix them, so the real states are combinations of them.", "The electrons with a U may settle in several states, and this is the lowest that a search found in this cell.", "The band gap is indirect, from the zone-boundary point k = (0, 0.5, 1) to the zone-boundary point k = (0, 0, 1.5). Both edges of the gap belong to the majority spin. The least direct gap within one spin lies at the zone-boundary point k = (0, 0, 1.5). Here k is in the reciprocal axes of the conventional cell."]}, "run_times": {"relaxation_and_ground_state": ["The learned potential PET-OMat, first guess at the structure, which DFT may not use (10 atoms): 9 s on 4 vCPUs (Intel Xeon).", "r²SCAN+U single point, 7 runs (spin-polarised): from 18 s (10 atoms, 50 k-points, light settings) to 45 s (20 atoms, 32 k-points, light settings) on 4 vCPUs (Intel Xeon), summing to 3.0 min.", "r²SCAN+U single point, 9 runs (spin-polarised): from 16 s (10 atoms, 4×4×4 k-mesh) to 7.7 min (40 atoms, 84 k-points) on 16 vCPUs, summing to 12 min.", "r²SCAN+U search for the lowest filling of the orbitals, 2 runs (10 atoms, spin-polarised, light settings): 14 s (3×3×3 k-mesh) and 64 s (16 k-points) on 4 vCPUs (Intel Xeon).", "r²SCAN+U relaxation (10 atoms, 4×4×4 k-mesh, spin-polarised, 6 steps): 98 s on 4 vCPUs (Intel Xeon).", "r²SCAN+U relaxation, 2 runs (spin-polarised): 3.3 min (20 atoms, 36 k-points, 11 steps) and 5.6 min (40 atoms, 16 k-points, 6 steps) on 16 vCPUs (Intel Xeon).", "r²SCAN+U single point with band energies, 3 runs (10 atoms, 7×7×7 k-mesh, spin-polarised): from 17 s (bands at 19 k-points) to 26 s (bands at 32 k-points) on 16 vCPUs (Intel Xeon), summing to 64 s.", "r²SCAN+U single point with band energies (10 atoms, 4×4×4 k-mesh, bands at 16 k-points, spin-polarised): 29 s on 4 vCPUs (Intel Xeon).", "r²SCAN+U+SOC single point with band energies (10 atoms, 4×4×4 k-mesh, bands at 16 k-points): 25 s on 16 vCPUs (Intel Xeon).", "Together these used 6.4 vCPU-hours."]}}